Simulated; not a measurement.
{"formula": "TlNpWO6", "space_group": "Cm", "property": "Bader charges", "method": {"name": "r²SCAN+U (U = 1 eV on Np and 3 eV on W), with Bader's analysis of the density", "program": "our DFT code", "known_error": "In our tests on over 100 crystals, our DFT code's and VASP's mean charges of an element differed by 0.01 e in the median, and by about 0.3 e at most, in perchlorates, where our DFT code's match a calculation with all the electrons."}, "notes": ["Sites are numbered by element in the order of the structure's list, and are given only where an element's atoms differ by 0.05 e or more.", "A Bader charge is not an oxidation state: in a salt it's usually smaller, and in an alloy it also counts how the atoms share the space.", "Our own script averages the atoms' charges, and gives any maximum of the density on a bond between two like atoms of a non-metal or metalloid to those atoms.", "The values leave out spin–orbit coupling.", "The remaining notes are on the crystal's structure and ground state.", "The ground state's moments on neptunium are the spins alone, without the orbital moments that spin–orbit coupling brings. The real moments on neptunium, and their order, may be quite different, or they may vanish.", "An order of f orbitals can distort a crystal far more here than it really does.", "With spin–orbit coupling a gap in r²SCAN+U is usually too narrow, so it needn't be nearer the real one than the gap without.", "r²SCAN+U can choose the wrong magnetic order, or give one to a crystal that really has none."], "caution": "The crystal's structure or ground state is in some doubt; see the notes after the results.", "structure": {"cell": {"a": 13.365, "b": 7.398, "c": 7.885, "beta": 124.63}, "sites": [["Tl", "2a", 0, 0, 0], ["Tl", "2a", 0.2982, 0, 0.8061], ["Np", "2a", 0.632, 0, 0.01], ["Np", "2a", 0.6379, 0, 0.5143], ["W", "4b", 0.3866, 0.2496, 0.5073], ["O", "2a", 0.3382, 0, 0.4801], ["O", "2a", 0.5634, 0, 0.1743], ["O", "2a", 0.7008, 0, 0.8464], ["O", "2a", 0.9321, 0, 0.5617], ["O", "4b", 0.0071, 0.3046, 0.4647], ["O", "4b", 0.2648, 0.3073, 0.5758], ["O", "4b", 0.2669, 0.2946, 0.237], ["O", "4b", 0.4937, 0.2067, 0.801]], "relaxed_in": "r²SCAN+U (U = 1 eV on Np and 3 eV on W)", "starting_structure": "a calculated one from the Alexandria database"}, "values": {"mean_charges_e": {"Tl": 0.83, "Np": 2.78, "W": 3.24, "O": -1.14}, "charges_of_unlike_sites_e": {"O1": -1.18, "O2": -1.09, "O3": -1.09, "O4": -1.17, "O5": -1.11, "O6": -1.15, "O7": -1.12, "O8": -1.21}, "mean_basin_volumes_Å3": {"Tl": 36.4, "Np": 15.5, "W": 8.6, "O": 15.8}}, "ground_state": {"method": "r²SCAN+U", "program": "our DFT code", "energy_above_hull_meV_per_atom": 67, "magnetic_order": "ferromagnetic", "kind_of_order_is_decided_in_this_method": false}, "notes_on_the_results": {"notes": ["The basins leave out 3% of the cell, where the density is under 0.001 electrons per bohr³.", "The remaining notes are on the crystal's structure and ground state.", "The crystal's relaxation began in space group Imma with 18 atoms in the primitive cell, and didn't keep that symmetry.", "The magnetic order is undecided, since an order that lay near or below parallel spins in rougher runs has no final run on this structure."]}, "run_times": {"this_property": ["Our DFT code, r²SCAN+U single point with Bader charges (36 atoms, 64 k-points, spin-polarised): 4.6 min on 16 vCPUs (Intel Xeon)."]}}